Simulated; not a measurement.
{"material": "amorphous SiO₂/largely crystalline HfO₂ with an oxide layer of 50% Dy and 50% Zr, at 10.9×10¹⁴ cations/cm²", "family": "thinner and thicker dipole layers between amorphous silica and largely crystalline hafnia", "design": {"dopant": "Dy", "codopant": "Zr", "share": 50, "cations": 12}, "added_cations_1e14_per_cm2": {"Dy": 5.44, "Zr": 5.44}, "method": "Learned potentials made this structure. NEP89 quenched the two films, and PET-MAD relaxed them, and then, with every mass set to 25 u, melted the middle of the stack at 5000 K, held it at 3200 K for 4.5 ps, cooled it to 1400 K in 9 ps and then to 100 K, and relaxed it. r²SCAN in our DFT code at 500 eV (PAW, Γ point, dipole correction) then relaxed it for up to 12 steps, towards 0.12 eV/Å. Atoms tagged 0 stayed where the potentials put them, and those tagged 2 moved as one body. The undoped stacks' and crystalline oxides' values were calculated beforehand in our DFT code, with the same PAW files. A threshold shift is the vacuum step of a blank, which is the same stack with a layer of HfO₂, less this stack's. The learned potential is poor for open 4f shells, so it melted Y in place of Dy, and only the DFT relaxation tells the two apart. There Dy is trivalent, with its 4f electrons held in the core, so their levels are left out of the gap. The blank's layer has as many cations as this one. What HSE06 adds to the blank is taken from a blank with eight. No cell was tested for whether bonds still join the silica to the hafnia.", "check_against_measurements": "At this dose the method failed its check. With La, Al and Y, mean shifts from the blank were 0.37 V off, where predicting no shift gives 0.29, though the three came out in the measured order. From the stack with no layer, which wasn't the check's zero, they were 0.20 V off. The measured values were interpolated or scaled from other doses, and the other elements and quantities are unchecked at this one. Measured with Dy alone, in other stacks: about −0.25 V from a 1 nm cap, of which an unknown share reached the interface (Van Elshocht et al., Journal of Vacuum Science and Technology B 27, 209, 2009). No measured shift was compared for Zr.", "limits": "There is no silicon channel, gate metal or fixed charge, and the layer was put at the interface by hand. The potentials have no explicit long-range electrostatics. PET-MAD's energies favour large dipoles more than r²SCAN's do, so it probably exaggerates differences between layers. The slab's free faces can set its gap. The melt's height is fixed by an assumed volume for each oxide, which the added thickness mostly repeats.", "note": "This is one small glass. Its step scatters from glass to glass by 0.6 to 1.2 V, depending on the layer, so only the mean of many is a prediction. A state's shares are as our DFT code divides it among the atoms, and another division would give other shares.", "caution": "Some of these results are doubtful; see the notes after them.", "zero_of_the_shifts": "The blank only adds HfO₂ to HfO₂, which should shift nothing, yet its vacuum step lies 0.41 ± 0.05 V from that of the stack with no layer, for an unknown cause. So the zero of these shifts is unsure by about that much, and those from the blank were mostly more negative than the measured ones. This layer's mean shift is negative from the blank and positive from the stack with no layer, so the calculation doesn't show which way it moves a threshold.", "threshold_shift_of_all_cells_V": {"mean": -0.297, "standard_error": 0.068, "cells": 128, "mean_from_the_stack_with_no_layer": 0.113}, "r2SCAN": {"vacuum_step_hafnia_less_silica_eV": -1.489, "slab_gap_eV": 3.783, "highest_filled_state_shares": {"Si": 0.03, "O": 0.95, "Hf": 0.0, "Zr": 0.01, "Dy": 0.01}, "lowest_empty_state_shares": {"Si": 0.0, "O": 0.4, "Hf": 0.52, "Zr": 0.07, "Dy": 0.0}, "threshold_shift_V": 0.035, "largest_force_left_eV_per_angstrom": 0.117, "dopants": {"Dy": {"effective_coordination_number": 5.57, "oxygen_bond_angstrom": 2.285, "share_of_its_oxygens_on_Si": 0.46, "share_of_its_oxygens_on_Hf": 0.35}, "Zr": {"effective_coordination_number": 5.28, "oxygen_bond_angstrom": 2.081, "share_of_its_oxygens_on_Si": 0.54, "share_of_its_oxygens_on_Hf": 0.29}}, "Si_O_Si_bridges": 39, "oxygens_on_one_Si": 18, "O_O_bonds": 0}, "structure_from_the_learned_potentials": {"cell_angstrom": [10.5, 10.5, 31.0], "elements": "Si O Si O O O O O O Si O O Si O O O Si O O O Si O O O Si O O O O O Si O Si Si Si Si Si Si O O O O O Si Si O O O Si O O Si O Si Si O O Si O Si O O O O Si O O O O O Si O O O O Hf O O O O Hf O O Hf O Hf Hf O O O O O Hf O Hf O Hf O Hf Hf Hf O Hf O Hf O Hf O Hf O O Hf O O Hf O Hf O O O O O O Hf Hf Hf Hf O O O O Hf O O O O O O O O O Hf O O O O O O Zr Zr Zr Zr O Zr O Zr O Dy O Dy O Dy O Dy O O O O O Dy O O Dy O O O O", "tags": "110101100111101110000000111110101111000111001001001010011001101110010001122221121222121211112112111212122211222112112211121112211222222211112212111111111111111111111111111111111", "positions_angstrom": [[9.612, 2.845, 14.43], [0.119, 4.121, 14.656], [9.562, 9.841, 6.763], [10.341, 7.024, 11.788], [8.583, 8.67, 6.155], [0.568, 2.282, 12.223], [2.461, 0.232, 16.538], [3.155, 3.699, 8.319], [9.185, 4.072, 6.059], [3.053, 4.973, 11.663], [3.974, 8.534, 10.375], [0.29, 9.649, 12.132], [7.747, 8.012, 9.979], [2.905, 9.26, 8.051], [5.14, 8.026, 12.874], [5.908, 3.454, 10.296], [2.673, 9.216, 9.684], [1.441, 1.63, 7.754], [7.373, 2.01, 6.238], [2.531, 6.176, 7.768], [7.741, 3.559, 6.69], [5.068, 5.57, 8.048], [2.299, 7.861, 5.828], [6.284, 1.317, 8.51], [2.734, 9.7, 15.242], [1.174, 3.096, 10.003], [9.18, 8.774, 10.194], [5.756, 4.934, 12.675], [4.946, 10.41, 12.05], [8.574, 0.166, 7.78], [5.107, 8.918, 11.502], [7.752, 3.458, 8.345], [8.282, 6.945, 14.567], [6.958, 2.521, 9.463], [5.443, 3.574, 11.876], [7.685, 1.811, 12.329], [7.122, 0.737, 7.253], [2.515, 6.272, 6.151], [0.587, 4.054, 7.774], [2.388, 0.145, 10.436], [3.796, 3.519, 11.859], [3.386, 5.529, 10.184], [2.121, 0.061, 5.85], [1.067, 1.28, 6.185], [9.066, 5.974, 11.721], [4.037, 5.784, 5.674], [10.129, 0.573, 5.851], [1.332, 8.336, 10.049], [3.575, 5.255, 8.603], [0.416, 9.106, 7.275], [6.147, 2.313, 12.64], [7.108, 8.424, 6.854], [9.598, 4.5, 11.244], [5.492, 5.781, 6.488], [1.964, 9.177, 6.725], [6.564, 8.721, 10.78], [6.751, 7.423, 14.871], [1.657, 3.068, 8.49], [7.347, 8.009, 8.414], [0.469, 3.626, 11.351], [8.02, 6.512, 10.603], [6.373, 9.893, 6.695], [3.272, 6.044, 12.829], [1.474, 4.726, 12.001], [0.043, 8.466, 11.019], [0.985, 2.749, 5.476], [1.237, 5.369, 5.603], [7.877, 1.871, 10.689], [6.233, 7.219, 6.222], [6.572, 4.59, 6.162], [0.334, 4.105, 6.173], [8.461, 5.98, 13.238], [9.768, 10.409, 19.186], [2.415, 8.18, 23.703], [0.652, 3.246, 25.518], [4.164, 7.066, 23.99], [5.91, 5.66, 23.504], [0.742, 1.703, 21.814], [4.114, 1.367, 21.778], [7.668, 0.44, 25.455], [6.003, 0.337, 21.326], [4.16, 3.25, 25.517], [0.659, 0.438, 25.461], [4.158, 1.815, 23.992], [9.474, 7.263, 20.039], [0.664, 7.063, 23.997], [9.529, 5.691, 21.4], [7.656, 3.249, 25.514], [7.952, 4.484, 21.098], [7.652, 6.833, 21.921], [0.492, 9.7, 21.434], [0.577, 4.403, 21.308], [9.407, 4.399, 25.092], [9.369, 2.248, 20.158], [5.954, 5.164, 21.403], [2.403, 0.403, 23.507], [9.414, 0.61, 21.284], [2.864, 9.098, 20.668], [7.908, 3.364, 19.322], [2.406, 4.398, 25.092], [2.271, 0.353, 21.417], [5.908, 2.931, 23.697], [0.881, 8.174, 20.205], [4.157, 5.69, 25.458], [0.654, 1.813, 23.99], [4.17, 8.498, 25.518], [7.492, 8.001, 20.25], [0.8, 6.866, 21.881], [5.909, 4.4, 25.086], [7.664, 8.499, 25.516], [5.915, 8.183, 23.695], [4.226, 7.727, 20.018], [9.833, 4.434, 18.88], [9.407, 5.659, 23.511], [2.464, 5.291, 21.337], [5.182, 0.787, 19.55], [9.417, 9.651, 25.088], [9.418, 8.181, 23.703], [4.173, 4.15, 21.532], [7.411, 8.558, 18.266], [7.89, 9.796, 20.976], [0.669, 8.496, 25.524], [6.055, 6.458, 19.814], [4.2, 2.683, 19.8], [0.708, 3.013, 19.683], [7.66, 1.815, 23.986], [5.917, 9.648, 25.087], [8.644, 6.165, 15.965], [5.644, 8.895, 20.836], [5.912, 0.406, 23.504], [7.655, 5.692, 25.464], [7.664, 7.066, 23.991], [4.161, 0.44, 25.46], [2.405, 2.927, 23.706], [9.413, 0.406, 23.5], [2.4, 5.655, 23.508], [0.475, 2.338, 17.774], [7.507, 4.609, 17.78], [4.181, 6.651, 21.782], [9.938, 10.218, 16.595], [0.658, 5.688, 25.469], [2.416, 9.649, 25.092], [7.554, 1.565, 21.878], [9.406, 2.933, 23.698], [2.369, 6.658, 19.756], [9.322, 8.163, 14.337], [4.308, 9.394, 15.541], [8.626, 2.872, 13.119], [1.641, 0.602, 12.207], [9.757, 4.638, 16.773], [0.898, 0.362, 17.859], [5.015, 6.285, 14.045], [5.998, 3.542, 20.021], [8.254, 10.356, 17.739], [7.538, 10.168, 15.77], [9.161, 10.145, 14.638], [1.375, 8.801, 18.364], [2.455, 7.184, 17.176], [3.379, 6.274, 15.316], [5.726, 10.294, 14.072], [8.63, 3.116, 15.742], [6.487, 6.578, 17.158], [2.563, 0.05, 13.866], [1.485, 6.07, 14.326], [7.461, 1.688, 18.1], [1.788, 8.397, 15.327], [5.738, 5.159, 15.684], [7.853, 0.371, 13.091], [0.88, 5.783, 16.544], [4.592, 0.59, 17.266], [4.472, 7.6, 18.026], [5.442, 1.422, 15.515], [6.358, 3.202, 16.325], [10.241, 1.343, 14.491], [2.136, 1.25, 19.563], [2.527, 3.921, 19.702], [4.528, 2.696, 17.832]]}, "structure_after_r2SCAN": {"cell_angstrom": [10.5, 10.5, 31.0], "elements": "Si O Si O O O O O O Si O O Si O O O Si O O O Si O O O Si O O O O O Si O Si Si Si Si Si Si O O O O O Si Si O O O Si O O Si O Si Si O O Si O Si O O O O Si O O O O O Si O O O O Hf O O O O Hf O O Hf O Hf Hf O O O O O Hf O Hf O Hf O Hf Hf Hf O Hf O Hf O Hf O Hf O O Hf O O Hf O Hf O O O O O O Hf Hf Hf Hf O O O O Hf O O O O O O O O O Hf O O O O O O Zr Zr Zr Zr O Zr O Zr O Dy O Dy O Dy O Dy O O O O O Dy O O Dy O O O O", "tags": "110101100111101110000000111110101111000111001001001010011001101110010001122221121222121211112112111212122211222112112211121112211222222211112212111111111111111111111111111111111", "positions_angstrom": [[9.885, 2.639, 14.159], [0.314, 3.957, 14.498], [9.562, 9.841, 6.763], [10.338, 6.978, 11.678], [8.583, 8.67, 6.155], [0.64, 2.456, 12.274], [2.506, 0.15, 16.124], [3.155, 3.699, 8.319], [9.185, 4.072, 6.059], [3.12, 4.995, 11.622], [3.976, 8.609, 10.372], [0.174, 9.607, 12.14], [7.764, 7.986, 9.951], [2.905, 9.26, 8.051], [5.194, 7.966, 12.813], [5.874, 3.414, 10.228], [2.663, 9.26, 9.689], [1.441, 1.63, 7.754], [7.373, 2.01, 6.238], [2.531, 6.176, 7.768], [7.741, 3.559, 6.69], [5.068, 5.57, 8.048], [2.299, 7.861, 5.828], [6.284, 1.317, 8.51], [2.803, 9.486, 14.962], [1.214, 3.03, 10.001], [9.187, 8.761, 10.136], [5.81, 4.944, 12.508], [5.141, 10.386, 12.069], [8.574, 0.166, 7.78], [5.148, 8.914, 11.47], [7.752, 3.458, 8.345], [8.426, 6.732, 14.436], [6.959, 2.51, 9.433], [5.468, 3.545, 11.806], [7.715, 1.747, 12.244], [7.122, 0.737, 7.253], [2.515, 6.272, 6.151], [0.587, 4.054, 7.774], [2.302, 0.17, 10.452], [3.815, 3.521, 11.837], [3.452, 5.57, 10.163], [2.121, 0.061, 5.85], [1.067, 1.28, 6.185], [9.084, 5.917, 11.586], [4.037, 5.784, 5.674], [10.129, 0.573, 5.851], [1.346, 8.349, 10.052], [3.575, 5.255, 8.603], [0.416, 9.106, 7.275], [6.226, 2.346, 12.602], [7.108, 8.424, 6.854], [9.635, 4.476, 11.065], [5.492, 5.781, 6.488], [1.964, 9.177, 6.725], [6.594, 8.672, 10.761], [6.909, 7.272, 14.756], [1.657, 3.068, 8.49], [7.347, 8.009, 8.414], [0.526, 3.695, 11.281], [8.022, 6.468, 10.506], [6.373, 9.893, 6.695], [3.352, 6.063, 12.769], [1.514, 4.83, 11.88], [0.029, 8.44, 10.976], [0.985, 2.749, 5.476], [1.237, 5.369, 5.603], [7.895, 1.849, 10.613], [6.233, 7.219, 6.222], [6.572, 4.59, 6.162], [0.334, 4.105, 6.173], [8.504, 5.797, 13.091], [9.968, 10.125, 18.807], [2.762, 7.928, 23.254], [0.999, 2.994, 25.07], [4.511, 6.814, 23.541], [6.256, 5.407, 23.055], [1.099, 1.471, 21.37], [4.446, 1.162, 21.372], [8.015, 0.187, 25.006], [6.323, 0.104, 20.901], [4.507, 2.998, 25.068], [1.005, 0.185, 25.012], [4.505, 1.563, 23.543], [9.806, 7.066, 19.596], [1.011, 6.811, 23.548], [9.871, 5.389, 20.856], [8.003, 2.997, 25.065], [8.25, 4.176, 20.843], [8.002, 6.558, 21.468], [0.85, 9.483, 21.019], [0.968, 4.146, 21.065], [9.753, 4.147, 24.643], [9.733, 1.956, 19.783], [6.302, 4.938, 21.001], [2.749, 0.151, 23.058], [9.736, 0.32, 20.871], [3.212, 8.881, 20.254], [8.204, 3.038, 19.08], [2.753, 4.146, 24.643], [2.631, 0.125, 20.97], [6.255, 2.678, 23.248], [1.179, 7.973, 19.779], [4.503, 5.438, 25.009], [1.001, 1.56, 23.541], [4.517, 8.246, 25.069], [7.847, 7.786, 19.863], [1.122, 6.63, 21.42], [6.256, 4.148, 24.637], [8.01, 8.247, 25.067], [6.261, 7.931, 23.246], [4.57, 7.516, 19.62], [10.104, 4.32, 18.859], [9.754, 5.407, 23.062], [2.792, 5.113, 20.929], [5.412, 0.564, 19.16], [9.764, 9.399, 24.638], [9.764, 7.928, 23.254], [4.485, 3.952, 21.154], [7.678, 8.306, 17.903], [8.211, 9.504, 20.748], [1.016, 8.244, 25.075], [6.409, 6.219, 19.398], [4.492, 2.518, 19.466], [1.044, 2.819, 19.454], [8.006, 1.563, 23.537], [6.264, 9.396, 24.638], [8.829, 5.883, 15.76], [5.984, 8.683, 20.397], [6.258, 0.154, 23.055], [8.002, 5.439, 25.015], [8.011, 6.814, 23.542], [4.508, 0.187, 25.011], [2.752, 2.675, 23.258], [9.759, 0.154, 23.051], [2.747, 5.402, 23.059], [0.654, 2.308, 17.476], [7.882, 4.265, 17.52], [4.519, 6.439, 21.361], [10.142, 10.108, 16.212], [1.005, 5.436, 25.02], [2.762, 9.396, 24.643], [7.866, 1.354, 21.387], [9.753, 2.681, 23.249], [2.675, 6.482, 19.313], [9.502, 7.912, 14.178], [4.336, 9.147, 15.386], [8.734, 2.757, 12.994], [1.529, 0.633, 12.219], [10.024, 4.326, 16.592], [1.035, 0.255, 17.507], [5.131, 6.173, 13.964], [6.299, 3.317, 19.669], [8.428, 10.111, 17.333], [7.792, 9.88, 15.414], [9.408, 9.92, 14.243], [1.69, 8.743, 17.994], [2.704, 6.99, 16.934], [3.505, 6.004, 15.184], [5.963, 9.904, 14.022], [8.95, 2.757, 15.536], [6.769, 6.259, 16.974], [2.648, -0.223, 13.558], [1.555, 5.977, 14.199], [7.718, 1.422, 17.832], [1.872, 8.172, 15.049], [5.952, 4.91, 15.473], [7.958, 0.283, 12.923], [1.037, 5.608, 16.412], [4.586, 0.441, 17.02], [4.783, 7.348, 17.66], [5.677, 1.096, 15.373], [6.634, 2.918, 16.046], [10.554, 1.113, 14.112], [2.457, 1.071, 19.126], [2.833, 3.758, 19.318], [4.798, 2.556, 17.509]]}, "notes_on_the_results": {"known_limit": "Where our DFT code holds a lanthanide's 4f shell in the core, it uses pslibrary's PAW files with an added f projector. That projector was set by agreement with VASP, so a repeat in VASP isn't wholly independent. "}, "run_times": ["melt and quench of 2 cells with the learned potential PET-MAD, 64 runs (177 atoms): 2,281 to 5,021 s each on 4 vCPUs (AMD EPYC, Intel Xeon).", "r²SCAN relaxation in our DFT code, 128 runs (177 atoms): 111 to 1,542 s each on 16 vCPUs (AMD EPYC, Intel Xeon).", "HSE06 single point in our DFT code, 4 runs (177 atoms): 526 to 774 s each on 16 vCPUs (AMD EPYC)."]}